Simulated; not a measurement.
{"formula": "Ti3NbAl3", "space_group": "P6_3/m", "property": "orbital make-up of the electronic states", "method": {"name": "r²SCAN, with Löwdin's projections of the states", "program": "our DFT code", "known_error": "In our tests on 61 crystals, our DFT code and VASP agreed within 0.05 eV on a centre and 1 point on a share nine times in ten, but another choice of orbitals often changes a share by 10 to 60% of itself, and typically moves a centre by 0.1 eV, or by 0.3 for an early metal's d and 0.7 for a metal's p."}, "notes": ["Our DFT code projects the states on free atoms' orbitals, made orthogonal by Löwdin's method, and our own script averages over energy, so counts and shares are approximate.", "A shell's centre is the mean energy of the middle 80% of its filled states, over all its element's atoms, and its marks are the means around their 10% and 90% points. Its count includes its share of the bonds, so a formally empty shell has one too.", "Energies are from the Fermi level, and states are counted down to −17 eV. A shell may have gaps between its marks, so its centre is a mean and needn't be a level. Weight in a distant band can pull a mark far out, and the centre too.", "Densities of states are of both spins, and are converged to about 5%, except beside narrow peaks and in dips. Those at the Fermi level are averaged over about 0.1 eV, so beside a steep edge they take in its tail.", "The rest of the states lies in shells that aren't named, such as most elements' outer s, or in no orbital, as between the atoms. Most metals' empty p shells aren't projected on, so their neighbours' counts and shares take in part of that weight."], "structure": {"cell": {"a": 7.599, "c": 4.571}, "sites": [["Ti", "6h", 0.0229, 0.2348, 0.25], ["Nb", "2c", "1/3", "2/3", 0.25], ["Al", "6h", 0.4684, 0.3824, 0.25]], "relaxed_in": "r²SCAN", "starting_structure": "a calculated one from the Alexandria database"}, "values": {"filled_shells": {"Ti 3d": {"electrons_per_atom": 2.9, "centre_eV": -1.51, "lower_mark_eV": -3.5, "upper_mark_eV": -0.4}, "Nb 4d": {"electrons_per_atom": 4.6, "centre_eV": -2.01, "lower_mark_eV": -5.0, "upper_mark_eV": -0.5}, "Al 3p": {"electrons_per_atom": 2.3, "centre_eV": -3.14, "lower_mark_eV": -6.5, "upper_mark_eV": -1.0}}, "states_at_the_fermi_level_per_eV_per_atom": 0.43, "mean_states_per_eV_per_atom_in_ranges_from_the_fermi_level": {"−1.5 to 0 eV": 0.87, "−0.3 to 0 eV": 0.42, "0 to 0.3 eV": 0.64, "0 to 1.5 eV": 0.91}, "shares_at_the_fermi_level_percent": {"Ti 3d": 65, "Nb 4d": 17, "Al 3p": 12, "the rest": 6}, "states_at_the_fermi_level_per_eV_per_atom_of_its_element": {"Ti 3d": 0.65, "Nb 4d": 0.51, "Al 3p": 0.12}}, "ground_state": {"method": "r²SCAN", "program": "our DFT code", "energy_above_hull_meV_per_atom": 71, "magnetic_order": "none"}, "notes_on_the_results": {"notes": ["Within 1.5 eV of the Fermi level the density of states, per eV and atom and averaged over about 0.1 eV, is highest (1.36) at −1.35 eV. It stays above half of that from −1.73 to −0.53 eV, which reaches beyond those 1.5 eV. Within 1.5 eV of the Fermi level it is lowest (0.39) at −0.30 eV."]}, "run_times": {"this_property": ["Our DFT code, r²SCAN single point with density of states (14 atoms, 288 k-points, 1,500-point k-mesh for the density of states): 19 s on 16 vCPUs (AMD EPYC)."]}}